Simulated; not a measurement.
{"formula": "Y2GeSe4", "space_group": "Fd-3m", "property": "relaxed structure and formation energy", "method": {"name": "r²SCAN+rVV10", "program": "dft", "known_error": "On compounds with a large volume per atom in our tests, it missed measured formation enthalpies by 0.06 eV per atom and volumes by 1.7% on average. Its competing phases and elements may have used any of our builds. Put on one zero, their energies agreed within 0.13 meV per atom in nine of ten, but about one magnetic run in fifty ended in another state."}, "notes": ["A learned potential took the relaxation's first steps, and DFT finished it. No distortion of lower symmetry was looked for, except any that an order of spins or orbitals brings, so the crystal may be unstable against one.", "The hull is built from a list of measured and predicted phases of these elements, in the same method. Most of those were relaxed by a learned potential and then loosely by DFT, which in a few left the potential's cell as it was.", "In our tests the cohesive energies of 22 transition metals missed by 0.4 eV per atom on average, and a compound carries its elements' errors in proportion.", "The formation energy is relative to hcp Y (ferromagnetic in r²SCAN+rVV10, unlike the real metal; the moments lower that metal by about 40 meV per Y atom), diamond Ge and trigonal Se.", "Our list of phases has no other structure of this formula, so none was compared.", "The gap in r²SCAN+rVV10 is typically 20 to 30% too narrow, by our tests."], "structure": {"origin_choice": 2, "cell": {"a": 11.721}, "sites": [["Y", "16c", 0, 0, 0], ["Ge", "8b", 0.375, 0.375, 0.375], ["Se", "32e", 0.2434, 0.2434, 0.2434]], "relaxed_in": "r²SCAN+rVV10", "before_relaxation": {"source": "a calculated one from the Open Quantum Materials Database", "space_group": "Fd-3m", "origin_choice": 2, "cell": {"a": 11.842}, "sites": [["Y", "16c", 0, 0, 0], ["Ge", "8b", 0.375, 0.375, 0.375], ["Se", "32e", 0.243, 0.243, 0.243]]}}, "values": {"formation_energy_eV_per_atom": -1.543, "energy_above_hull_meV_per_atom": 92, "cohesive_energy_eV_per_atom": 4.91, "band_gap_eV": 1.31, "gap_is_direct": false, "least_direct_gap_eV": 1.32, "density_g_per_cm3": 4.67, "volume_Å3_per_atom": 28.75, "magnetic_order": "none", "dimensions_of_bonding": 3, "is_polar": false, "nearest_neighbours_Å": {"Ge–Se": 2.67, "Y–Se": 2.86}, "neighbours": {"Y": "6 Se at 2.86 Å [YSe₆ octahedron, angles 87 to 93°]", "Ge": "4 Se at 2.67 Å [GeSe₄ tetrahedron]", "Se": "1 Ge at 2.67 Å and 3 Y at 2.86 Å"}, "lowest_mixture_of_other_formulas": [{"formula": "Y2Se3", "space_group": "Fddd", "share_of_atoms": 0.714, "formation_energy_eV_per_atom": -2.192, "structure_is_from": "the Materials Project"}, {"formula": "GeSe", "space_group": "R-3m", "share_of_atoms": 0.286, "formation_energy_eV_per_atom": -0.242, "structure_is_from": "Alexandria"}], "energy_above_that_mixture_meV_per_atom": 92}, "notes_on_the_results": {"notes": ["Through its 6 Se, Y shares edges with 6 Y, and corners with 6 Ge. Through its 4 Se, Ge shares corners with 12 Y.", "The GeSe in the mixture lies 29 meV per atom below a measured form, which is in space group Pnma (COD 1528768).", "No moments survive from a start with parallel spins.", "The band gap is indirect, from a point near k = (0.99, 0.5, 0) to a point near k = (0.74, 0.72, 0). At their nearest, the two edges' k-points lie 0.18 Å⁻¹ apart. The least direct gap lies at a point near k = (0.74, 0.74, 0). Here k is in the reciprocal axes of the conventional cell."]}, "run_times": {"relaxation_and_ground_state": ["The learned potential PET-MAD, first guess at the structure, which DFT may not use (14 atoms): 10 s on 4 vCPUs (Intel Xeon).", "r²SCAN+rVV10 single point, 2 runs (14 atoms): 10 s (5×5×5 k-mesh) and 15 s (3×3×3 k-mesh, spin-polarised) on 4 vCPUs (AMD EPYC).", "r²SCAN+rVV10 relaxation (14 atoms, 3×3×3 k-mesh, 4 steps): 13 s on 4 vCPUs (AMD EPYC).", "r²SCAN+rVV10 single point with band energies, 3 runs (14 atoms, 3×3×3 k-mesh): from 12 s (bands at 14 k-points) to 25 s (bands at 22 k-points) on 4 vCPUs, summing to 54 s.", "r²SCAN+rVV10 single point with band energies, 2 runs (14 atoms, 3×3×3 k-mesh): 8 s (bands at 26 k-points) and 9 s (bands at 36 k-points) on 16 vCPUs (AMD EPYC).", "Together these used 11 vCPU-minutes."]}}